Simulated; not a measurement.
{"formula": "MnAsO4", "space_group": "Cc", "property": "magnetic ground state among collinear orders", "method": {"name": "r²SCAN+U (U = 1.7 eV on Mn)", "program": "dft", "known_error": "On oxides and halides with a U in our tests, it told rightly whether a magnet has a net moment or is an antiferromagnet in 158 of 184, missed measured ordered moments by 0.3 μB on average, and gave an order to 10 of 11 that really have none. Its competing phases and elements may have used any of our builds. Put on one zero, their energies agreed within 0.13 meV per atom in nine of ten, but about one magnetic run in fifty ended in another state."}, "notes": ["The moments are spins alone, and a site's is that within a sphere whose radius is about 0.4 of its atom's shortest bond.", "In our tests on oxides, the gap in r²SCAN with a U missed measured ones by 0.5 eV on average, and was about as often too wide as too narrow."], "caution": "Some of these results are doubtful; see the notes after them.", "values": {"magnetic_order": "ferromagnetic", "kind_of_order_is_decided_in_this_method": true, "net_moment_μB_per_formula_unit": 4.0, "magnetisation_T": 0.69, "site_moments_μB": {"Mn": 3.38}, "list_of_orders": [{"order": "parallel spins", "energy_meV_per_magnetic_atom": 0}, {"order": "spins opposed in none of the Mn–Mn pairs at 3.70 Å and half at 3.78 Å", "energy_meV_per_magnetic_atom": 5.3}, {"order": "spins opposed in half of the Mn–Mn pairs at 3.70 Å and none at 3.78 Å", "energy_meV_per_magnetic_atom": 5.4}, {"order": "spins opposed in none of the Mn–Mn pairs at 3.70 Å and all at 3.78 Å", "energy_meV_per_magnetic_atom": 14.2}, {"order": "spins opposed in all of the Mn–Mn pairs at 3.70 Å and none at 3.78 Å", "energy_meV_per_magnetic_atom": 16.0}]}, "structure": {"cell": {"a": 5.625, "b": 10.005, "c": 5.531, "beta": 119.83}, "sites": [["Mn", "4a", 0, 0.1232, 0], ["As", "4a", 0.0616, 0.3552, 0.583], ["O", "4a", 0.1459, 0.2948, 0.3396], ["O", "4a", 0.1754, 0.2274, 0.8325], ["O", "4a", 0.3534, 0.458, 0.7132], ["O", "4a", 0.3611, 0.0488, 0.1658]], "relaxed_in": "r²SCAN+U (U = 1.7 eV on Mn)", "starting_structure": "a calculated one from the Alexandria database"}, "ground_state": {"method": "r²SCAN+U", "program": "dft", "energy_above_hull_meV_per_atom": 72}, "notes_on_the_results": {"notes": ["By their coarse meshes of k-points, the list's energies can be several meV off.", "The crystal's relaxation began in space group I4_1md with 12 atoms in the primitive cell, and didn't keep that symmetry.", "The crystal lies 72 meV per atom above another structure of this formula, a measured one (COD 4344916) in space group P2_1/c.", "This is the lowest state found from 21 collinear starts. The list's distances and energies, per Mn, are from rougher runs with fewer k-points, on one structure close to the final one. With the two compared states relaxed and with the full k-points, the best other state (spins opposed in half of the pairs at 3.70 Å and none at 3.78 Å) lies 4.3 meV per Mn higher. The gap depends on the magnetic order: on the k-points of the final runs in r²SCAN+U, an order with opposed spins at +4.3 meV per Mn has a gap about 0.4 eV wider than the given order's. The list leaves out further states, from +14.5 up.", "Parallel spins gain 102 meV per Mn by a distortion that changes the crystal's symmetry, to which an opposed order led, and the comparison allows for that.", "The electrons with a U may settle in several states, and this is the lowest that a search found in this cell."]}}